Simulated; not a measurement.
{"stack_from_the_bottom_up": "Rh2Si-terminated RhSi(101) | about 7.5 Cl atoms per nm² | Rh2Si-terminated RhSi(101)", "subject": "The electrical resistance and the adhesion of a join that holds foreign atoms, such as an etch, a precursor or the air leaves, as at the floor of a via in a chip's wiring.", "series": ["Conductors on both sides of about 7.5 Cl atoms per nm² (what changes is the conductor)", "About 7.5 foreign atoms per nm² between two crystals of Rh2Si-terminated RhSi(101) (what changes is their element)"], "method": {"structure": "Plane-wave PAW r²SCAN in our DFT code, at 0 K, with a smooth cutoff centred on 450 eV and no spin–orbit coupling. The slab has 154 atoms and 78 Å², with vacuum beyond it and a dipole correction. Its crystals share one plane lattice, at which each bulk was relaxed along the normal. Each lead's outer planes keep that bulk's spacing, and the upper ones move as one block. The rest was relaxed with 12 k-points in the plane and 0.2 eV of Gaussian smearing, without spin.", "search": "The learned potentials PET-MAD-XS and PET-MAD proposed forms, in 720 relaxations and short anneals. Those varied each crystal's translation and twin, the foreign atoms' places, those of a compound's unlike atoms, and the number of each lead's atoms at its face (by whole formula units), which come from or go to its bulk. 4 of 4 independent searches ended within 0.01 J/m² of PET-MAD's lowest. r²SCAN relaxed 12 forms, and the lowest that kept both leads' crystals whole is given, whose start PET-MAD had put 0.09 J/m² over its own. The faces, their orientation and the repeat were chosen, and the foreign atoms were kept at the join and from forming a gas's molecules, so their loss wasn't tried.", "resistance": "Landauer transmission at zero bias between two semi-infinite perfect crystals, from plane-wave PAW DFT in our DFT code, in r²SCAN, PBEsol and LAK (the meta-GGA of Lebeda, Aschebrock and Kümmel), all on one structure. The junction's potential comes from a slab of 262 atoms, with about 15 Å or more of each crystal, k-points that span 38 Å or more, a Gaussian smearing of 0.1 eV and no search for lower electronic states. Each crystal's potential comes from a bulk run of its own. The plane waves fade out smoothly around 450 eV in r²SCAN, 390 eV in PBEsol and 570 eV in LAK. The conductance per area, G, is averaged over the electrons' energies at 300 K, with the atoms at rest, and is summed over 74 inequivalent k-points in r²SCAN, on a fixed mesh of 12×12. With G₁ and G₂ the perfect crystals' ballistic conductances, the specific resistance is 1/G − (1/G₁ + 1/G₂)/2, a formula that takes the arriving electrons' directions to be randomised. 1 fΩ m² is 10⁻¹⁵ Ω m².", "adhesion": "The work of separation is the least that was found for a cut at the join, with the foreign atoms free to take any place on either face, so a fast crack may need more. The leads' atoms only relax after each such move, though that can rebuild a face. None comes from or goes to the bulk on parting, so the faces keep any vacancies of the join. The potentials relaxed 811 partings, and r²SCAN their best 6. Those came from two independent searches, whose works differed by 0.04 J/m² (7.0%). They tried other places for the foreign atoms only in cuts that ran among them or within about a plane of the nearest, though then from any depth, and only relaxed the other cuts. Each half keeps the stack's plane lattice, and was shaken and relaxed by r²SCAN, with no other search for reconstructions. The energies are single points with 22 k-points and 0.15 eV of smearing, extrapolated to none, each with a search for lower electronic states, which tries other magnetic orders in r²SCAN only. PBEsol and RPBE use r²SCAN's structures, scaled evenly to their own mean volume of the two leads."}, "checks_and_errors": {"resistance": "This method missed its lab check. On sharp joins of 27 pairs of elemental metals, the main method differed from the resistances measured in cold, mostly sputtered multilayers by a factor of 1.8 on average, with 16 too high, and several off by over threefold. A magnet counted by a quarter of the sum of its two spins' resistances. Without the 4 pairs that mix most in those samples the mean factor was 1.6. Where two pairs' measurements differ by over 75%, it ordered them rightly 83% of the time. Through a layer of h-BN it was many orders of magnitude under the one measurement, whose transferred sheet may not have been in clean contact. We found no usable measurement for a conducting liner, a residue or a compound's join. As a second code, SIESTA with TBtrans repeated 88 of our smaller junctions in PBEsol, on the same structures and by the same formula. Of those, 53 had a liner or residue, and 81 were drawn at random. It gave no result on 2 more. It hadn't finished 2 more. Our DFT code's whole resistance differed from SIESTA's by a median 1.9%, and by at most 17%.", "adhesion": "Works of adhesion missed our lab check, on 12 similar pairs, nearly all with Cu. Clean cells at 0 K differed from the measurements, most of which were made hot, by 99% of their size on average (10 too high).", "our_tests_of_these_stacks": "In 12 stacks, longer leads with refined k-points moved the resistance by under 4%, but by 9% through graphene. In eight, denser k-points moved the work by under 1%. The structure is far less sure. Nearly tied forms have differed twofold in resistance. In ten such joins a repeat of 1.6 to 2 times the area, with nearly the same amount, changed the resistance by a median 11% and by up to 33%. It changed the work by a median 11% and by up to 43%, except that the weakest join's doubled. Those changes include any misses of the searches. In 12 drawn at random, a search of twice the effort from another seed ended over 0.01 J/m² lower twice and higher twice, by up to 0.09 J/m² (about 4% of a typical work). ", "limits": "A join with foreign atoms is in the lowest form that was found with the conductors' faces free to rearrange, and not as a process would leave it. Leads of one conductor are aligned or twinned, so their clean join has no ordinary grain boundary and little or no resistance, whereas two conductors' has its own. The repeat is too small for wide islands. Semilocal functionals can make an oxide or a halide conduct too well."}, "layers_in_r²SCAN": {"lower RhSi": {"crystal": "MnP type", "axes_of_its_indices_A": [5.5, 3.1, 6.4], "surface_cells": 3, "principal_strains_in_the_plane_percent": [0.0, 0.0], "strain_along_the_normal_percent": 0.0}, "Cl": {"atoms": {"Cl": 6}, "atoms_per_nm2": 7.7, "range_of_their_heights_A": 0.59}, "upper RhSi": {"crystal": "MnP type", "axes_of_its_indices_A": [5.5, 3.1, 6.4], "surface_cells": 3, "principal_strains_in_the_plane_percent": [0.0, 0.0], "strain_along_the_normal_percent": 0.0, "least_angle_between_its_closest_rows_and_those_of_the_crystal_below_deg": 0, "orientation": "the lower lead's, turned by 180° about the normal"}, "the_conductor's_atoms_at_the_join_beyond_two_perfect_faces": 4}, "resistance": {"by_method": {"r²SCAN": {"specific_resistance_fOhm_m2": 13.5, "conductance_per_fOhm_m2": 0.05276, "perfect_crystal's_ballistic_conductance_per_fOhm_m2": 0.182, "percent_of_channels_reflected": 71.0, "change_in_the_resistance_on_every_other_k_point_percent": -5.9}, "PBEsol": {"specific_resistance_fOhm_m2": 12.8, "conductance_per_fOhm_m2": 0.05445, "perfect_crystal's_ballistic_conductance_per_fOhm_m2": 0.179, "percent_of_channels_reflected": 69.5, "program's_estimate_of_the_k_sum's_error_in_the_conductance_percent": 1.0}, "LAK": {"specific_resistance_fOhm_m2": 14.8, "conductance_per_fOhm_m2": 0.04914, "perfect_crystal's_ballistic_conductance_per_fOhm_m2": 0.179, "percent_of_channels_reflected": 72.5, "program's_estimate_of_the_k_sum's_error_in_the_conductance_percent": 1.0}}, "range_across_methods_as_percent_of_their_mean": 14.6, "what_it_adds_to_a_via_of_10_by_10_nm_in_r²SCAN_ohm": 135}, "adhesion": {"the weakest cut": {"work_of_separation_J_m2": {"r²SCAN": 0.5, "PBEsol": 0.59, "RPBE": 0.01}, "Cl_atoms_on_each_half": {"lower": 4, "upper": 2}, "outer_layers_of_each_relaxed_half_ending_at_its_face": {"lower": "6 Rh + 6 Si (over 0.7 Å) / 2 Cl + 2 Rh + 2 Si (over 1.0 Å) / 2 Cl", "upper": "3 Si / 6 Rh + 6 Si (over 0.7 Å) / 2 Cl"}, "work_functions_of_the_parted_faces_in_r²SCAN_eV": {"lower half": 5.34, "upper half": 5.77}}}, "other_low_forms": [{"r²SCAN_energy_over_the_given_form_J_m2": 0.004, "the_conductor's_atoms_at_the_join_beyond_two_perfect_faces": 2, "r²SCAN_specific_resistance_fOhm_m2": 11.2, "doubts": ["Some of these results are doubtful; see the notes after them."], "notes_on_the_results": {"doubts": ["In r²SCAN: a crystal has few channels. "]}}, {"upper_lead's_orientation": "turned by 180° about the normal from the given form's", "r²SCAN_energy_over_the_given_form_J_m2": 0.016, "the_conductor's_atoms_at_the_join_beyond_two_perfect_faces": 0, "r²SCAN_specific_resistance_fOhm_m2": 8.88, "doubts": ["Some of these results are doubtful; see the notes after them."], "notes_on_the_results": {"doubts": ["In r²SCAN: a crystal has few channels. "]}}], "with_copper_for_comparison": {"Cu(111) | about 7.5 Cl atoms per nm² | Cu(111)": {"specific_resistance_fOhm_m2": {"r²SCAN": 3.69, "PBEsol": 2.92, "LAK": 4.34}, "work_of_separation_J_m2": {"r²SCAN": 0.26, "PBEsol": 0.26}}}, "bonds_and_charges_in_r²SCAN": {"Cl": {"its_atoms": {"Cl": {"atoms": 6, "mean_bader_charge_e": -0.61}}, "their_neighbours": {"Cl-Si": {"shortest_A": 2.18, "within_2.56_A": {"for_each_atom": 0.7, "mean_A": 2.25}}, "Cl-Cl": {"shortest_A": 3.23}, "Cl-Rh": {"shortest_A": 2.43, "within_2.93_A": {"for_each_atom": 2.0, "mean_A": 2.54}}}, "the_leads'_atoms_that_it_touches_beyond_that_range": {"Rh": {"atoms": 12, "mean_bader_charge_e": -0.69}, "Si": {"atoms": 2, "mean_bader_charge_e": 1.41}}}, "the leads' deeper relaxed planes": {"lower RhSi": {"Si": {"atoms": 12, "mean_bader_charge_e": 0.88}, "Rh": {"atoms": 12, "mean_bader_charge_e": -0.8}}, "upper RhSi": {"Si": {"atoms": 12, "mean_bader_charge_e": 0.87}, "Rh": {"atoms": 12, "mean_bader_charge_e": -0.79}}}, "net_bader_charge_e_per_nm2": {"Cl": -4.7}}, "notes": ["From the bottom up, the repeat's layers of atoms around the Cl are 6 Rh + 6 Si (over 0.8 Å) / 6 Rh + 6 Si (over 0.8 Å) / 1 Rh / 6 Cl + 2 Si (over 0.8 Å) / 1 Rh / 6 Rh + 6 Si (over 0.6 Å) / 6 Rh + 6 Si (over 0.8 Å), with 2.0, 1.7, 1.0, 1.3, 1.5 and 2.0 Å between their mean heights. The plane there that the fewest bonds between the leads' atoms cross has 12% as many as in the lower crystal, counting a bond as fading from 2.48 to 2.77 Å.", "On parting, 2 Si + 1 Rh of the leads moved by over 1 Å (up to 2.8), and the work includes whatever that rebuilding gains.", "A small or negative work, as in RPBE, is unsure, since these methods have no long-range dispersion and only r²SCAN relaxed the gap.", "In r²SCAN, PBEsol and LAK: a crystal has few channels. "], "structure": {"about": "The relaxed slab. Its first 36 atoms and its next 36 are perfect crystal, which the lower and the upper lead continue.", "cell_A": [[8.9986, 0.0, 0.0], [-3.1828, 8.7059, 0.0], [0.0, 0.0, 40.0]], "atoms_A": [["Si", 4.698, 8.297, 11.407], ["Si", 6.82, 2.493, 11.407], ["Si", 5.759, 5.395, 11.407], ["Si", 1.244, 7.034, 10.931], ["Si", 3.365, 1.23, 10.931], ["Si", 2.305, 4.132, 10.931], ["Rh", 3.497, 6.213, 10.702], ["Rh", 5.619, 0.409, 10.702], ["Rh", 4.558, 3.311, 10.702], ["Rh", -1.017, 6.208, 10.685], ["Rh", 1.105, 0.404, 10.685], ["Rh", 0.044, 3.306, 10.685], ["Rh", 1.36, 5.432, 9.007], ["Rh", 0.299, 8.334, 9.007], ["Rh", 2.42, 2.53, 9.007], ["Rh", 5.845, 5.427, 8.989], ["Rh", 4.784, 8.329, 8.989], ["Rh", 6.906, 2.525, 8.989], ["Si", -0.901, 4.605, 8.76], ["Si", -1.962, 7.507, 8.76], ["Si", 0.16, 1.703, 8.76], ["Si", 4.643, 3.342, 8.284], ["Si", 3.582, 6.244, 8.284], ["Si", 5.704, 0.441, 8.284], ["Si", 1.282, 7.048, 7.222], ["Si", 3.404, 1.244, 7.222], ["Si", 2.343, 4.146, 7.222], ["Si", 6.826, 5.785, 6.746], ["Si", 5.765, 8.687, 6.746], ["Si", 7.887, 2.883, 6.746], ["Rh", 0.081, 4.964, 6.517], ["Rh", -0.98, 7.866, 6.517], ["Rh", 1.142, 2.062, 6.517], ["Rh", 4.566, 4.959, 6.5], ["Rh", 3.505, 7.861, 6.5], ["Rh", 5.627, 2.057, 6.5], ["Si", 1.12, 5.206, 28.302], ["Si", 2.181, 2.304, 28.302], ["Si", 0.059, 8.108, 28.302], ["Si", 6.664, 3.943, 28.778], ["Si", 7.725, 1.041, 28.778], ["Si", 5.603, 6.845, 28.778], ["Rh", -0.081, 3.122, 29.007], ["Rh", 0.979, 0.22, 29.007], ["Rh", -1.142, 6.024, 29.007], ["Rh", 4.404, 3.116, 29.024], ["Rh", 5.465, 0.214, 29.024], ["Rh", 3.343, 6.018, 29.024], ["Rh", 6.78, 2.34, 30.702], ["Rh", 4.658, 8.144, 30.702], ["Rh", 5.719, 5.242, 30.702], ["Rh", 2.266, 2.335, 30.719], ["Rh", 0.145, 8.139, 30.719], ["Rh", 1.205, 5.237, 30.719], ["Si", 4.52, 1.514, 30.948], ["Si", 2.398, 7.318, 30.948], ["Si", 3.459, 4.416, 30.948], ["Si", 1.065, 0.251, 31.424], ["Si", -1.057, 6.055, 31.424], ["Si", 0.004, 3.153, 31.424], ["Si", 6.702, 3.957, 32.486], ["Si", 7.763, 1.055, 32.486], ["Si", 5.641, 6.859, 32.486], ["Si", 3.248, 2.694, 32.962], ["Si", 1.126, 8.498, 32.962], ["Si", 2.187, 5.596, 32.962], ["Rh", 5.501, 1.873, 33.191], ["Rh", 3.379, 7.677, 33.191], ["Rh", 4.44, 4.775, 33.191], ["Rh", 0.987, 1.867, 33.208], ["Rh", -1.134, 7.671, 33.208], ["Rh", -0.074, 4.769, 33.208], ["Rh", -0.766, 7.999, 17.329], ["Rh", 1.409, 2.171, 17.357], ["Rh", 0.268, 4.988, 17.297], ["Rh", 3.623, 7.907, 17.317], ["Rh", 5.824, 2.112, 17.295], ["Rh", 4.767, 5.02, 17.28], ["Si", 5.928, 7.077, 17.085], ["Si", 8.074, 1.348, 17.162], ["Si", 7.011, 4.204, 17.069], ["Si", 2.489, 5.801, 16.668], ["Si", 4.594, 0.054, 16.641], ["Si", 3.588, 2.972, 16.565], ["Si", 2.308, 0.858, 15.601], ["Si", 1.256, 3.744, 15.598], ["Si", 0.177, 6.644, 15.65], ["Si", 4.632, 8.284, 15.132], ["Si", 6.796, 2.471, 15.116], ["Si", 5.739, 5.391, 15.097], ["Rh", -2.102, 7.492, 14.892], ["Rh", 0.049, 1.64, 14.913], ["Rh", -1.029, 4.548, 14.861], ["Rh", 2.391, 7.441, 14.849], ["Rh", 4.546, 1.637, 14.824], ["Rh", 3.475, 4.601, 14.806], ["Rh", 4.781, 6.698, 13.178], ["Rh", 6.91, 0.871, 13.189], ["Rh", 5.842, 3.776, 13.174], ["Rh", 0.239, 6.676, 13.191], ["Rh", 2.38, 0.87, 13.179], ["Rh", 1.314, 3.764, 13.179], ["Si", 2.501, 5.864, 12.934], ["Si", 4.637, 0.036, 12.94], ["Si", 3.572, 2.952, 12.939], ["Si", -0.938, 4.591, 12.458], ["Si", -2.002, 7.494, 12.467], ["Si", 0.124, 1.688, 12.476], ["Rh", 4.633, 4.871, 22.374], ["Rh", 5.656, 1.899, 22.375], ["Rh", 3.569, 7.657, 22.394], ["Rh", 0.139, 4.818, 22.398], ["Rh", 1.214, 2.002, 22.376], ["Rh", -0.897, 7.773, 22.372], ["Si", 2.42, 4.047, 22.611], ["Si", 3.431, 1.163, 22.648], ["Si", 1.322, 6.892, 22.632], ["Si", 7.945, 2.731, 23.021], ["Si", 5.821, 8.625, 22.941], ["Si", 6.884, 5.682, 22.977], ["Si", 4.564, 6.448, 24.11], ["Si", 5.588, 3.548, 24.062], ["Si", 6.651, 0.622, 24.1], ["Si", 1.076, 5.182, 24.595], ["Si", 2.164, 2.312, 24.626], ["Si", 0.03, 8.095, 24.584], ["Rh", 3.348, 4.397, 24.847], ["Rh", 4.409, 1.465, 24.855], ["Rh", 2.274, 7.257, 24.86], ["Rh", -1.194, 4.355, 24.824], ["Rh", -0.103, 1.454, 24.862], ["Rh", -2.246, 7.286, 24.819], ["Rh", 1.195, 3.596, 26.525], ["Rh", 2.265, 0.681, 26.527], ["Rh", 0.13, 6.488, 26.523], ["Rh", 5.68, 3.589, 26.522], ["Rh", 6.74, 0.679, 26.539], ["Rh", 4.63, 6.484, 26.534], ["Si", 7.928, 2.761, 26.758], ["Si", 5.814, 8.565, 26.762], ["Si", 6.874, 5.667, 26.745], ["Si", 4.486, 1.502, 27.252], ["Si", 2.359, 7.303, 27.253], ["Si", 3.426, 4.405, 27.249], ["Cl", 2.312, 7.362, 19.422], ["Cl", -1.037, 7.769, 19.806], ["Rh", 7.929, 1.151, 21.114], ["Cl", 4.865, 5.391, 19.925], ["Cl", 0.051, 4.352, 19.764], ["Cl", 2.746, 2.617, 19.333], ["Cl", 5.966, 2.074, 19.925], ["Rh", 0.086, 0.033, 18.803], ["Si", 4.357, 7.639, 20.118], ["Si", 0.689, 2.151, 19.985]]}, "run_times": ["r²SCAN relaxation of a bulk crystal, in our DFT code (8 atoms): 17 s on 16 vCPUs (AMD EPYC).", "r²SCAN relaxation of the bulk crystals on their common plane lattice, in our DFT code (8 atoms): 44 s on 16 vCPUs (AMD EPYC).", "search for the stack's forms with the learned potentials PET-MAD-XS and PET-MAD, 4 runs (150 atoms): 1,774 to 3,914 s each on 16 vCPUs (AMD EPYC, Intel Xeon).", "r²SCAN relaxation of the stack, in our DFT code, 12 runs (148 to 154 atoms): 18 to 38 s each on one H100.", "r²SCAN single point of a strained bulk crystal, in our DFT code (8 atoms): 102 s on 16 vCPUs (Intel Xeon).", "r²SCAN single point, in our DFT code, 3 runs (150 to 154 atoms): 241 to 253 s each on one H100.", "search for the weakest cut with the learned potentials PET-MAD-XS and PET-MAD, 2 runs (154 atoms): 441 to 719 s each on 16 vCPUs (AMD EPYC).", "r²SCAN relaxation of one of the parted halves, in our DFT code, 12 runs (73 to 81 atoms): 104 to 489 s each on 16 vCPUs (AMD EPYC, Intel Xeon).", "r²SCAN single point, in our DFT code, 2 runs (74 to 80 atoms): 2,445 to 2,696 s each on 16 vCPUs (AMD EPYC).", "PBEsol relaxation of a bulk crystal, in our DFT code (8 atoms): 24 s on 16 vCPUs (AMD EPYC).", "PBEsol single point, in our DFT code, 2 runs (74 to 80 atoms): 280 to 583 s each on 16 vCPUs (AMD EPYC, Intel Xeon).", "RPBE relaxation of a bulk crystal, in our DFT code (8 atoms): 48 s on 16 vCPUs (Intel Xeon).", "RPBE single point, in our DFT code, 2 runs (74 to 80 atoms): 411 to 977 s each on 16 vCPUs (AMD EPYC, Intel Xeon).", "PBEsol single point, in our DFT code (154 atoms): 29 s on one H100.", "RPBE single point, in our DFT code (154 atoms): 30 s on one H100.", "r²SCAN transmission in our DFT code, 3 runs (258 to 262 atoms): 117 to 132 s each on one H100.", "PBEsol transmission in our DFT code, 2 runs (262 atoms): 111 to 509 s each on one H100.", "LAK transmission in our DFT code, 2 runs (262 atoms): 164 to 844 s each on one H100."]}